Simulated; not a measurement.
{"formula": "In2Se3", "space_group": "Imm2", "property": "electronic permittivity and Born charges", "method": {"name": "HSE06 perturbation theory, with the ions held, on the structure from r²SCAN+rVV10", "program": "dft", "known_error": "In our tests of HSE06 on 19 crystals without moments, the electronic permittivity was typically 2% from the measured one, and at worst 35% too low."}, "notes": ["The indices and the reflectance, at normal incidence, hold well below the gap and above the vibrations, and the polarisability is by Clausius and Mossotti's relation. A single permittivity is a mean over directions, and the single index and the reflectance follow from the mean electronic permittivity. The principal indices are listed lowest first, and the birefringence is their spread.", "Tensors have x along a and y in the plane of a and b, and a Born tensor is that of the atom at its site's listed position, with a row for each direction of the field. An element's sites are numbered in the structure's order.", "The structure's stability wasn't tested in HSE06."], "caution": "Some of these results are doubtful; see the notes after them.", "values": {"electronic_permittivity": 6.66, "refractive_index": 2.58, "principal_refractive_indices": [2.563, 2.581, 2.599], "birefringence": 0.036, "reflectance_below_the_gap": 0.195, "electronic_polarisability_Å3_per_formula_unit": 22.7, "electronic_permittivity_tensor": [[6.66, 0, 0], [0, 6.75, 0], [0, 0, 6.57]], "born_charges_e": [{"site": "In", "mean": 2.83, "tensor": [[2.96, 0, 0], [0, 2.89, -0.68], [0, 0.69, 2.62]]}, {"site": "Se1", "mean": -1.64, "tensor": [[-0.85, 0, 0], [0, -2.55, 0], [0, 0, -1.52]]}, {"site": "Se2", "mean": -2.01, "tensor": [[-2.53, 0, 0], [0, -1.62, -0.81], [0, -0.73, -1.86]]}]}, "measured": ["Measured on In2Se3 (phase not stated): electronic permittivity 9.53."], "structure": {"cell": {"a": 4.084, "b": 12.31, "c": 5.777}, "sites": [["In", "4d", 0, 0.1584, 0], ["Se", "2a", 0, 0, 0.2767], ["Se", "4d", 0, 0.3473, 0.2102]], "relaxed_in": "r²SCAN+rVV10", "starting_structure": "a guess, made by putting other elements into another crystal's structure, and relaxing or resizing it with learned potentials"}, "ground_state": {"method": "r²SCAN+rVV10", "program": "dft", "energy_above_hull_meV_per_atom": 14, "magnetic_order": "none"}, "notes_on_the_results": {"notes": ["Where the gap without exact exchange is narrow or closed, as it is here, HSE06's electronic permittivity can be far off.", "The remaining notes are on the crystal's structure and ground state.", "The crystal lies 14 meV per atom above another structure of this formula, one built by analogy with a form of In₂S₃, in space group I4_1/amd.", "Another structure of this formula, a measured one (COD 2106380) in space group P6_1, lies 10 meV per atom below the crystal.", "At its size, the gap in r²SCAN+rVV10 is typically 20 to 40% too narrow, by our tests, and can be under half the real one."]}, "run_times": {"this_property": ["HSE06 single point (5 atoms, 72 k-points): 16 s on 16 vCPUs (AMD EPYC).", "HSE06 DFPT permittivity and Born charges with their ground state (5 atoms, 72 k-points, 1,344-point k-mesh for the field's response in a reduced basis, 2,880-point k-mesh for the sum of the electric susceptibility, 12-point k-mesh for the exact exchange in that response): 44 min on 32 vCPUs (Intel Xeon).", "Together these used 24 vCPU-hours."]}}